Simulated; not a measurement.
{"formula": "PdCu3N", "space_group": "Pm-3m", "property": "band gap", "method": {"name": "HSE06, without phonons or spin–orbit coupling", "program": "dft", "known_error": "In our tests HSE06 closed several narrow gaps, of up to 0.3 eV, and an optical one of 0.75 eV. A zero can also be false where the real crystal has a lower symmetry."}, "notes": ["The calculation keeps the crystal's symmetry, so it could miss a gap that needs orbitals or charges to order, or atoms to pair."], "caution": "The crystal's structure or ground state is in some doubt; see the notes after the results.", "structure": {"cell": {"a": 3.843}, "sites": [["Pd", "1a", 0, 0, 0], ["Cu", "3c", 0, 0.5, 0.5], ["N", "1b", 0.5, 0.5, 0.5]], "relaxed_in": "r²SCAN", "starting_structure": "a calculated one from the Open Quantum Materials Database"}, "values": {"band_gap_eV": 0.0}, "ground_state": {"method": "r²SCAN", "program": "dft", "energy_above_hull_meV_per_atom": 131, "band_gap_eV": 0.0, "magnetic_order": "none"}, "notes_on_the_results": {"notes": ["The bands touch, cross or nearly do, so any gap is under 0.05 eV.", "The band edges aren't followed once the gap has closed, so how far the bands overlap or have crossed is unknown.", "The remaining notes are on the crystal's structure and ground state.", "The ground state's bands, in r²SCAN, touch or overlap only slightly, and that functional can close a real gap."]}, "run_times": {"this_property": ["HSE06 single point with band energies (5 atoms, 256 k-points, bands at 4 k-points): 15 s on 16 vCPUs (AMD EPYC).", "HSE06 single point (5 atoms, 256 k-points): 8 s on 16 vCPUs (AMD EPYC).", "Together these used 6.1 vCPU-minutes."]}}